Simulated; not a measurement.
{"formula": "Zn2SiSe4", "space_group": "I-42m", "property": "effective masses", "method": {"name": "r²SCAN without spin–orbit coupling or phonons, as the bare bands' conductivity masses, averaged over each edge's carriers at 300 K", "program": "The DFT code and BoltzTraP2 26.3.1", "known_error": "In our tests against HSE06 with spin–orbit coupling, r²SCAN's mean masses were 8% off for the electrons of 12 semiconductors and 13% off for the holes of nine, which were mostly too light."}, "notes": ["A carrier's mass is the harmonic mean over directions.", "The distance to the next band is the least at one k-point, among the states within 0.1 eV of the edge.", "Coordinates of k are in the reciprocal axes of the conventional cell.", "The remaining notes are on the crystal's structure and ground state.", "The gap in r²SCAN is typically 20 to 30% too narrow, by our tests."], "structure": {"cell": {"a": 5.719, "c": 10.269}, "sites": [["Zn", "4d", 0, 0.5, 0.25], ["Si", "2a", 0, 0, 0], ["Se", "8i", 0.2429, 0.2429, 0.1135]], "relaxed_in": "r²SCAN", "starting_structure": "a calculated one, made by putting other elements into a structure from the Materials Project or the Crystallography Open Database and relaxing it with the learned potential PET-OMat"}, "values": {"electron_mass_mₑ": 0.23, "electron_masses_by_direction_mₑ": {"in the ab plane": 0.19, "along c": 0.41}, "electron_density_of_states_mass_mₑ": 0.24, "effective_density_of_conduction_states_at_300_K_per_cm3": 2.9e+18, "conduction_bottom_at": "Γ", "distance_to_the_next_conduction_band_eV": 0.68, "hole_mass_mₑ": 0.91, "hole_masses_by_direction_mₑ": {"in the ab plane": 1.2, "along c": 0.64}, "hole_density_of_states_mass_mₑ": 1.5, "effective_density_of_valence_states_at_300_K_per_cm3": 4.5e+19, "valence_top_at": "zone-boundary point k = (0.5, 0.5, 0)", "distance_to_the_next_valence_band_eV": 0.58}, "ground_state": {"method": "r²SCAN", "program": "dft", "energy_above_hull_meV_per_atom": 12, "magnetic_order": "none"}, "run_times": {"this_property": ["r²SCAN single point with band energies, 2 runs (7 atoms, 75 k-points): 12 s (bands at 40 k-points) and 20 s (bands at 66 k-points) on 4 vCPUs (AMD EPYC).", "r²SCAN single point with band energies, 4 runs (7 atoms, 75 k-points): from 11 s to 18 s (both of those: bands at 320 k-points) on 16 vCPUs (AMD EPYC), summing to 57 s.", "BoltzTraP2, band interpolation and Boltzmann transport (7 atoms, 4 bands, 564 irreducible k-points): 17 s on 4 vCPUs (Intel Xeon).", "Together these used 18 vCPU-minutes."]}}